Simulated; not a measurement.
{"formula": "TlCaTeBr", "space_group": "R3m", "property": "spin–orbit splittings at the band edges", "method": {"name": "r²SCAN with spin–orbit coupling", "program": "dft", "known_error": "In our tests on 11 semiconductors with no atom heavier than tellurium, r²SCAN's split-off energies were typically 5% under the measured ones (in Carrier and Wei, arXiv:cond-mat/0403409), while its gaps are usually too narrow, and its spin splittings have had only one test against measurement (Sakano et al., arXiv:1205.3005)."}, "notes": ["The bands, and so the gap, were made self-consistent with spin–orbit coupling, with no atom moved.", "Coordinates of k are in the reciprocal axes of the conventional cell.", "The remaining notes are on the crystal's structure and ground state.", "Without spin–orbit coupling, the gap in r²SCAN+rVV10 of a halide of Tl or Pb is typically about 10% too narrow.", "With spin–orbit coupling a gap in r²SCAN+rVV10 is usually too narrow, so it needn't be nearer the real one than the gap without."], "structure": {"cell": {"a": 4.41, "c": 24.465}, "sites": [["Tl", "3a", 0, 0, 0], ["Ca", "3a", 0, 0, 0.1792], ["Te", "3a", 0, 0, 0.5858], ["Br", "3a", 0, 0, 0.7817]], "relaxed_in": "r²SCAN+rVV10", "starting_structure": "a calculated one from the Alexandria database"}, "values": {"r²SCAN_gap_without_the_coupling_eV": 2.53, "r²SCAN_gap_with_the_coupling_eV": 2.04, "valence_top_at": "near k = (0.01, 0.01, 1.5)", "conduction_bottom_at": "near k = (0.33, 0.33, 0.5)", "valence_split_off_energy_eV": 0.76, "valence_spin_splitting_meV": 22, "valence_spin_splitting_coefficient_α_eV_Å": 0.4, "conduction_spin_splitting_meV": 570}, "ground_state": {"method": "r²SCAN+rVV10", "program": "dft", "energy_above_hull_meV_per_atom": 35, "magnetic_order": "none"}, "notes_on_the_results": {"notes": ["Without the coupling, the valence edge at the zone-boundary point k = (0, 0, 1.5) has three levels within 194 meV. With it, the second pair of levels there lies 122 meV lower than the first, and the third 835 meV lower. That fits one threefold level which the crystal field has split, with a split-off energy of 760 meV, though the levels' orbitals weren't examined.", "Without the coupling, the conduction edge isn't a threefold level that lies clear of the other bands, so it gets no split-off energy.", "Spins at the valence edge: the band's two branches lie 22 meV apart. The edge lies 0.030 Å⁻¹ from the zone-boundary point k = (0, 0, 1.5), where time reversal makes them meet, and 6.6 meV higher than the band there. Near that point they part by 2αk, with a linear coefficient α of 0.40 eV Å across [0 0 1] and next to nothing along it. The spins circle round the point at right angles to k, in Rashba's pattern. Their component along any one axis makes up at most 50% of their squared length, with each direction of k weighted by its splitting squared. Rashba's pattern makes up 100% of the spins' squared length, with the same weights.", "Spins at the conduction edge: the band's two branches lie 566 meV apart. The edge is a valley away from the k-points at which time reversal makes them meet, so it has no linear coefficient. Of such points the band comes nearest to the edge at the zone-boundary point k = (0.5, 0, 0.5), 203 meV higher, near which its branches part by 2αk, with α of 0.87 eV Å roughly along [2 1 0], 0.68 along [0 1 0], and next to nothing at right angles to both."]}, "run_times": {"this_property": ["r²SCAN single point, 2 runs (4 atoms): 5 s (75 k-points) and 8 s (338 k-points) on 4 vCPUs (Intel Xeon).", "r²SCAN single point with band energies, 2 runs (4 atoms, 75 k-points): 6 s (bands at 8 k-points) and 11 s (bands at 51 k-points) on 4 vCPUs (Intel Xeon).", "r²SCAN+SOC single point with band energies (4 atoms, 75 k-points, with a search for the band edges over many further k-points): 10 s on 16 vCPUs (Intel Xeon).", "Together these used 4.7 vCPU-minutes."]}}